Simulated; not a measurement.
{"formula": "Y2Sc4Ga3N3", "space_group": "C2/c", "property": "electric field gradients and quadrupole couplings", "method": {"name": "r²SCAN", "program": "dft", "known_error": "In our tests on 74 crystals, 83 quadrupole couplings of various elements lay typically 10% from the measured ones, and within 25% four times in five, though small ones can be far off."}, "notes": ["The gradients are for atoms at rest. Vzz is the tensor's principal value of largest size. A coupling is the size of eQVzz/h, for the isotope's tabulated quadrupole moment Q (Stone, IAEA, INDC(NDS)-0833, 2021). A site's number counts its element's sites in the structure's order."], "structure": {"cell": {"a": 9.814, "b": 5.67, "c": 14.526, "beta": 103.28}, "sites": [["Y", "8f", 0.0441, 0.0827, 0.8875], ["Sc", "8f", 0.1103, 0.411, 0.0815], ["Sc", "8f", 0.2253, 0.4184, 0.4185], ["Ga", "4e", 0, 0.447, 0.25], ["Ga", "8f", 0.2341, 0.1495, 0.25], ["N", "4c", 0.25, 0.25, 0], ["N", "8f", 0.0843, 0.2528, 0.5]], "relaxed_in": "r²SCAN", "starting_structure": "a calculated one from the Open Quantum Materials Database"}, "values": {"sites": {"Y": {"Vzz_1e21_V_per_m2": 2.48, "asymmetry": 0.07}, "Sc1": {"Vzz_1e21_V_per_m2": -0.43, "asymmetry": 0.33, "isotope": "45Sc", "quadrupole_coupling_size_MHz": 2.31, "highest_NQR_line_MHz": 0.49}, "Sc2": {"Vzz_1e21_V_per_m2": -0.42, "asymmetry": 0.19, "isotope": "45Sc", "quadrupole_coupling_size_MHz": 2.21, "highest_NQR_line_MHz": 0.472}, "Ga1": {"Vzz_1e21_V_per_m2": -13.8, "asymmetry": 0.0, "Vzz_axis": "at 90° to its shortest bond (to Ga)", "isotope": "69Ga", "quadrupole_coupling_size_MHz": 57.2, "highest_NQR_line_MHz": 28.6}, "Ga2": {"Vzz_1e21_V_per_m2": -13.8, "asymmetry": 0.0, "Vzz_axis": "at 90° to its shortest bond (to Ga)", "isotope": "69Ga", "quadrupole_coupling_size_MHz": 57.0, "highest_NQR_line_MHz": 28.5}, "N1": {"Vzz_1e21_V_per_m2": 1.44, "asymmetry": 0.02, "isotope": "14N", "quadrupole_coupling_size_MHz": 0.712, "highest_NQR_line_MHz": 0.538}, "N2": {"Vzz_1e21_V_per_m2": -0.97, "asymmetry": 0.51, "isotope": "14N", "quadrupole_coupling_size_MHz": 0.48, "highest_NQR_line_MHz": 0.421}}}, "ground_state": {"method": "r²SCAN", "program": "dft", "energy_above_hull_meV_per_atom": 98, "magnetic_order": "none"}, "notes_on_the_results": {"notes": ["By Löwdin's projections, Ga1's p orbital along the axis of Vzz holds 1.11 electrons, and the two across it 0.72 each on average; Ga2's p orbital along the axis of Vzz holds 1.11 electrons, and the two across it 0.72 each on average. These counts move charge from anions to cations, so they compare only between sites with like neighbours, and to about 0.03 electron. In our tests such counts followed large changes of a gradient, but not always those of about 10%.", "At Y, Sc1, Sc2, N1 and N2, a coarser mesh of k-points may change the gradient by up to a quarter, or by 0.04 × 10²¹ V/m² where it is small."]}, "run_times": {"this_property": ["r²SCAN single point with electric field gradients, 2 runs (24 atoms): 30 s (243 k-points) and 71 s (484 k-points) on 16 vCPUs (Intel Xeon).", "r²SCAN single point (24 atoms, 243 k-points): 47 s on 16 vCPUs (Intel Xeon).", "Together these used 39 vCPU-minutes."]}}